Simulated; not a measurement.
{"formula": "VMn2Ni9", "space_group": "P4/mmm", "property": "Bader charges", "method": {"name": "r²SCAN, with Bader's analysis of the density", "program": "our DFT code", "known_error": "In our tests on over 100 crystals, our DFT code's and VASP's mean charges of an element differed by 0.01 e in the median, and by about 0.3 e at most, in perchlorates, where our DFT code's match a calculation with all the electrons."}, "notes": ["Sites are numbered by element in the order of the structure's list, and are given only where an element's atoms differ by 0.05 e or more.", "A Bader charge is not an oxidation state: in a salt it's usually smaller, and in an alloy it also counts how the atoms share the space.", "Our own script averages the atoms' charges, and gives any maximum of the density on a bond between two like atoms of a non-metal or metalloid to those atoms.", "Electrons between the atoms, as in an electride, count as an atom's unless the density has a maximum there.", "The remaining notes are on the crystal's structure and ground state.", "r²SCAN can give a metal moments that are too large, or that the real one lacks, and can choose the wrong order."], "caution": "The crystal's structure or ground state is in some doubt; see the notes after the results.", "values": {"mean_charges_e": {"V": 1.16, "Mn": 0.69, "Ni": -0.28}, "charges_of_unlike_sites_e": {"Ni1": -0.38, "Ni2": -0.22, "Ni3": -0.23, "Ni4": -0.31}, "mean_basin_volumes_Å3": {"V": 9.0, "Mn": 10.1, "Ni": 11.6}}, "structure": {"cell": {"a": 3.537, "c": 10.643}, "sites": [["V", "1a", 0, 0, 0], ["Mn", "2g", 0, 0, 0.3345], ["Ni", "1c", 0.5, 0.5, 0], ["Ni", "2e", 0, 0.5, 0.5], ["Ni", "2h", 0.5, 0.5, 0.3302], ["Ni", "4i", 0, 0.5, 0.1616]], "relaxed_in": "r²SCAN", "starting_structure": "a calculated one from the Alexandria database"}, "ground_state": {"method": "r²SCAN", "program": "our DFT code", "energy_above_hull_meV_per_atom": 9, "magnetic_order": "antiferromagnetic", "kind_of_order_is_decided_in_this_method": false}, "notes_on_the_results": {"notes": ["The remaining notes are on the crystal's structure and ground state.", "The magnetic order is undecided, since the lowest states are too close to rank with confidence."]}, "run_times": {"this_property": ["Our DFT code, r²SCAN single point with Bader charges (24 atoms, 392 k-points, spin-polarised): 77 s on 16 vCPUs (AMD EPYC)."]}}